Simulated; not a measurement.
{"material": "amorphous Sc₂Zr₂O₇ on GaN", "family": "amorphous insulators on GaN and silicon carbide", "design": {"channel": "GaN", "host": "Sc", "guest": "Zr", "share": 0.5, "nitrogen": 0}, "what": "one periodic stack of amorphous Sc₂Zr₂O₇ and GaN(0001), with two interfaces", "formula": "Ga120Sc20Zr20H18N120O79", "method": "Quenched from the melt with the learned potential PET-MAD, and partly relaxed in r²SCAN with the channel's inner planes held. The barriers use this stack's line-up, HSE06 edges for the channel, and dielectric-dependent PBE0 edges for the vibrating glass. The channel is two mirrored halves, whose backs are capped with hydrogen and face each other across a gap.", "check_against_measurements": {"summary": "Barriers for holes were compared with 18 photoemission values from three groups, mostly of simple oxides on GaN. A change of insulator within one group's values was 0.63 eV off, against 1.03 eV for predicting no change, but among the metal oxides alone it was hardly better than predicting no change. Barriers for electrons failed the same check (1.6 eV off, no better than no change), and oxynitrides, the interface's own dipole and the other properties are unchecked.", "properties": {"barrier for holes": {"bar": "missed, with an error in a change of 0.63 eV, where 0.5 was allowed and predicting no change gives 1.03", "least_change_taken_as_resolved": "0.65 eV"}}, "failed": {"barrier for electrons": "an error in a change of 1.63 eV, against a bar of 0.50 and 1.60 for predicting no change"}}, "known_limit": "Against 12 measured cases on GaN and SiC, ten of this method's conduction edges were within about 0.8 eV, as often high as low. MgO's was about 3 eV too low, and that of an oxide of Al and Ti 1.5 eV too high. So a change in the barrier for electrons between insulators was no better than predicting none.", "caveats": ["By our own rule, a cell is partly crystallised if its cations' strongest Bragg peak is over half a perfect crystal's. Glassy ones have 0.15 to 0.4 of it, and some lie between.", "The hybrid's gaps of these glasses can miss those of real films by about 2 eV either way. Silica's is 9.9 eV against a measured 8.9 (Afanas'ev and Stesmans, 2000), and MgO's barriers on GaN are 2.3 eV for holes and 0.1 for electrons, against a measured 1.2 and 2.8 (Supardan and colleagues, 2019)."], "against_photoemission": "This very pair wasn't compared. In the check's ZrO₂ on GaN, the insulator's conduction edge over the channel's valence edge is 0.32 eV below one group's measured value, and the barrier for holes is 0.75 eV above one group's measured value. This design may miss by another amount.", "quench_ps": 13.8, "partly_crystallised": false, "strongest_bragg_peak_of_the_cations": 0.347, "barriers_ev": {"electrons": 1.22, "holes": 1.422}, "r2scan_gap_at_one_k_point_ev": 2.411, "largest_force_left_ev_angstrom": 0.074, "structure_from_learned_potential": {"lattice_angstrom": [[9.567, 5.524, 0.0], [-9.567, 5.524, 0.0], [0.0, 0.0, 47.236]], "sites_fractional": [["Ga", 0.0014, 0.4984, 0.5936], ["Ga", 0.1639, 0.8283, 0.5921], ["Ga", 0.9964, 0.9958, 0.5944], ["Ga", 0.166, 0.3299, 0.596], ["Ga", 0.3341, 0.6682, 0.593], ["Ga", 0.3286, 0.16, 0.5938], ["Ga", 0.4984, 0.4952, 0.5963], ["Ga", 0.6633, 0.8286, 0.5923], ["Ga", 0.5004, 0.9998, 0.5948], ["Ga", 0.6696, 0.3332, 0.594], ["Ga", 0.832, 0.6659, 0.5949], ["Ga", 0.8301, 0.1642, 0.593], ["N", 0.166, 0.6632, 0.5793], ["N", 0.3329, 0.9959, 0.5805], ["N", 0.1627, 0.1638, 0.5807], ["N", 0.3331, 0.4978, 0.5821], ["N", 0.4998, 0.8345, 0.5797], ["N", 0.4983, 0.3289, 0.5813], ["N", 0.663, 0.6601, 0.5806], ["N", 0.8314, 0.9975, 0.5804], ["N", 0.6645, 0.1656, 0.58], ["N", 0.8356, 0.5013, 0.5809], ["N", 0.9969, 0.83, 0.5801], ["N", 0.0011, 0.3312, 0.5806], ["Ga", 0.1665, 0.666, 0.5385], ["Ga", 0.3339, 0.9998, 0.5391], ["Ga", 0.1658, 0.1665, 0.5394], ["Ga", 0.3335, 0.4992, 0.5399], ["Ga", 0.5, 0.834, 0.5388], ["Ga", 0.4999, 0.333, 0.5396], ["Ga", 0.666, 0.665, 0.5393], ["Ga", 0.8335, 0.9999, 0.539], ["Ga", 0.6661, 0.1665, 0.539], ["Ga", 0.8339, 0.5005, 0.5393], ["Ga", 0.9991, 0.8328, 0.539], ["Ga", 0.0008, 0.3332, 0.5393], ["N", 0.0, 0.5, 0.5255], ["N", 0.1667, 0.8333, 0.5255], ["N", 0.0, 0.0, 0.5255], ["N", 0.1667, 0.3333, 0.5255], ["N", 0.3333, 0.6667, 0.5255], ["N", 0.3333, 0.1667, 0.5255], ["N", 0.5, 0.5, 0.5255], ["N", 0.6667, 0.8333, 0.5255], ["N", 0.5, 0.0, 0.5255], ["N", 0.6667, 0.3333, 0.5255], ["N", 0.8333, 0.6667, 0.5255], ["N", 0.8333, 0.1667, 0.5255], ["Ga", 0.0, 0.5, 0.484], ["Ga", 0.1667, 0.8333, 0.484], ["Ga", 0.0, 0.0, 0.484], ["Ga", 0.1667, 0.3333, 0.484], ["Ga", 0.3333, 0.6667, 0.484], ["Ga", 0.3333, 0.1667, 0.484], ["Ga", 0.5, 0.5, 0.484], ["Ga", 0.6667, 0.8333, 0.484], ["Ga", 0.5, 0.0, 0.484], ["Ga", 0.6667, 0.3333, 0.484], ["Ga", 0.8333, 0.6667, 0.484], ["Ga", 0.8333, 0.1667, 0.484], ["N", 0.1667, 0.6667, 0.4705], ["N", 0.3333, 1.0, 0.4705], ["N", 0.1667, 0.1667, 0.4705], ["N", 0.3333, 0.5, 0.4705], ["N", 0.5, 0.8333, 0.4705], ["N", 0.5, 0.3333, 0.4705], ["N", 0.6667, 0.6667, 0.4705], ["N", 0.8333, 1.0, 0.4705], ["N", 0.6667, 0.1667, 0.4705], ["N", 0.8333, 0.5, 0.4705], ["N", 0.0, 0.8333, 0.4705], ["N", 1.0, 0.3333, 0.4705], ["Ga", 0.1667, 0.6667, 0.429], ["Ga", 0.3333, 1.0, 0.429], ["Ga", 0.1667, 0.1667, 0.429], ["Ga", 0.3333, 0.5, 0.429], ["Ga", 0.5, 0.8333, 0.429], ["Ga", 0.5, 0.3333, 0.429], ["Ga", 0.6667, 0.6667, 0.429], ["Ga", 0.8333, 1.0, 0.429], ["Ga", 0.6667, 0.1667, 0.429], ["Ga", 0.8333, 0.5, 0.429], ["Ga", 0.0, 0.8333, 0.429], ["Ga", 1.0, 0.3333, 0.429], ["N", 0.0, 0.5, 0.4155], ["N", 0.1667, 0.8333, 0.4155], ["N", 0.0, 0.0, 0.4155], ["N", 0.1667, 0.3333, 0.4155], ["N", 0.3333, 0.6667, 0.4155], ["N", 0.3333, 0.1667, 0.4155], ["N", 0.5, 0.5, 0.4155], ["N", 0.6667, 0.8333, 0.4155], ["N", 0.5, 0.0, 0.4155], ["N", 0.6667, 0.3333, 0.4155], ["N", 0.8333, 0.6667, 0.4155], ["N", 0.8333, 0.1667, 0.4155], ["Ga", 0.0, 0.5, 0.3741], ["Ga", 0.1667, 0.8333, 0.3741], ["Ga", 0.0, 0.0, 0.3741], ["Ga", 0.1667, 0.3333, 0.3741], ["Ga", 0.3333, 0.6667, 0.3741], ["Ga", 0.3333, 0.1667, 0.3741], ["Ga", 0.5, 0.5, 0.3741], ["Ga", 0.6667, 0.8333, 0.3741], ["Ga", 0.5, 0.0, 0.3741], ["Ga", 0.6667, 0.3333, 0.3741], ["Ga", 0.8333, 0.6667, 0.3741], ["Ga", 0.8333, 0.1667, 0.3741], ["N", 0.1667, 0.6667, 0.3605], ["N", 0.3333, 1.0, 0.3605], ["N", 0.1667, 0.1667, 0.3605], ["N", 0.3333, 0.5, 0.3605], ["N", 0.5, 0.8333, 0.3605], ["N", 0.5, 0.3333, 0.3605], ["N", 0.6667, 0.6667, 0.3605], ["N", 0.8333, 1.0, 0.3605], ["N", 0.6667, 0.1667, 0.3605], ["N", 0.8333, 0.5, 0.3605], ["N", 0.0, 0.8333, 0.3605], ["N", 1.0, 0.3333, 0.3605], ["H", 0.3333, 1.0, 0.3389], ["H", 0.1667, 0.1667, 0.3389], ["H", 0.3333, 0.5, 0.3389], ["H", 0.5, 0.8333, 0.3389], ["H", 0.6667, 0.6667, 0.3389], ["H", 0.6667, 0.1667, 0.3389], ["H", 0.8333, 0.5, 0.3389], ["H", 0.0, 0.8333, 0.3389], ["H", 1.0, 0.3333, 0.3389], ["Ga", 0.0033, 0.503, 0.9992], ["Ga", 0.1698, 0.8362, 0.9994], ["Ga", 0.0021, 0.0028, 0.0007], ["Ga", 0.1668, 0.3379, 0.0018], ["Ga", 0.3342, 0.6684, 0.0015], ["Ga", 0.3373, 0.1721, 0.0007], ["Ga", 0.5054, 0.502, 0.9977], ["Ga", 0.6709, 0.8343, 0.0016], ["Ga", 0.5021, 0.0092, 0.0006], ["Ga", 0.6706, 0.3361, 0.0013], ["Ga", 0.8334, 0.6691, 0.9996], ["Ga", 0.8338, 0.1668, 0.9995], ["N", 0.1676, 0.6697, 0.0135], ["N", 0.333, 0.0031, 0.0134], ["N", 0.1692, 0.1693, 0.0139], ["N", 0.3394, 0.5037, 0.013], ["N", 0.5026, 0.8393, 0.0131], ["N", 0.5028, 0.3366, 0.0136], ["N", 0.6672, 0.6662, 0.014], ["N", 0.8362, 0.0019, 0.0137], ["N", 0.6685, 0.1688, 0.0144], ["N", 0.8378, 0.5053, 0.0132], ["N", 0.0027, 0.8352, 0.0131], ["N", 0.9992, 0.3359, 0.014], ["Ga", 0.1661, 0.6668, 0.0549], ["Ga", 0.3331, 0.0002, 0.055], ["Ga", 0.167, 0.1667, 0.0551], ["Ga", 0.3351, 0.5005, 0.0547], ["Ga", 0.5005, 0.8345, 0.0549], ["Ga", 0.5005, 0.3343, 0.0549], ["Ga", 0.6665, 0.6658, 0.055], ["Ga", 0.834, 0.0008, 0.0551], ["Ga", 0.6672, 0.1669, 0.0552], ["Ga", 0.8345, 0.5011, 0.0547], ["Ga", 0.0003, 0.8333, 0.0546], ["Ga", 0.9994, 0.3337, 0.055], ["N", 0.0, 0.5, 0.0685], ["N", 0.1667, 0.8333, 0.0685], ["N", 0.0, 0.0, 0.0685], ["N", 0.1667, 0.3333, 0.0685], ["N", 0.3333, 0.6667, 0.0685], ["N", 0.3333, 0.1667, 0.0685], ["N", 0.5, 0.5, 0.0685], ["N", 0.6667, 0.8333, 0.0685], ["N", 0.5, 0.0, 0.0685], ["N", 0.6667, 0.3333, 0.0685], ["N", 0.8333, 0.6667, 0.0685], ["N", 0.8333, 0.1667, 0.0685], ["Ga", 0.0, 0.5, 0.11], ["Ga", 0.1667, 0.8333, 0.11], ["Ga", 0.0, 0.0, 0.11], ["Ga", 0.1667, 0.3333, 0.11], ["Ga", 0.3333, 0.6667, 0.11], ["Ga", 0.3333, 0.1667, 0.11], ["Ga", 0.5, 0.5, 0.11], ["Ga", 0.6667, 0.8333, 0.11], ["Ga", 0.5, 0.0, 0.11], ["Ga", 0.6667, 0.3333, 0.11], ["Ga", 0.8333, 0.6667, 0.11], ["Ga", 0.8333, 0.1667, 0.11], ["N", 0.1667, 0.6667, 0.1235], ["N", 0.3333, 1.0, 0.1235], ["N", 0.1667, 0.1667, 0.1235], ["N", 0.3333, 0.5, 0.1235], ["N", 0.5, 0.8333, 0.1235], ["N", 0.5, 0.3333, 0.1235], ["N", 0.6667, 0.6667, 0.1235], ["N", 0.8333, 1.0, 0.1235], ["N", 0.6667, 0.1667, 0.1235], ["N", 0.8333, 0.5, 0.1235], ["N", 0.0, 0.8333, 0.1235], ["N", 1.0, 0.3333, 0.1235], ["Ga", 0.1667, 0.6667, 0.1649], ["Ga", 0.3333, 1.0, 0.1649], ["Ga", 0.1667, 0.1667, 0.1649], ["Ga", 0.3333, 0.5, 0.1649], ["Ga", 0.5, 0.8333, 0.1649], ["Ga", 0.5, 0.3333, 0.1649], ["Ga", 0.6667, 0.6667, 0.1649], ["Ga", 0.8333, 1.0, 0.1649], ["Ga", 0.6667, 0.1667, 0.1649], ["Ga", 0.8333, 0.5, 0.1649], ["Ga", 0.0, 0.8333, 0.1649], ["Ga", 1.0, 0.3333, 0.1649], ["N", 0.0, 0.5, 0.1785], ["N", 0.1667, 0.8333, 0.1785], ["N", 0.0, 0.0, 0.1785], ["N", 0.1667, 0.3333, 0.1785], ["N", 0.3333, 0.6667, 0.1785], ["N", 0.3333, 0.1667, 0.1785], ["N", 0.5, 0.5, 0.1785], ["N", 0.6667, 0.8333, 0.1785], ["N", 0.5, 0.0, 0.1785], ["N", 0.6667, 0.3333, 0.1785], ["N", 0.8333, 0.6667, 0.1785], ["N", 0.8333, 0.1667, 0.1785], ["Ga", 0.0, 0.5, 0.2199], ["Ga", 0.1667, 0.8333, 0.2199], ["Ga", 0.0, 0.0, 0.2199], ["Ga", 0.1667, 0.3333, 0.2199], ["Ga", 0.3333, 0.6667, 0.2199], ["Ga", 0.3333, 0.1667, 0.2199], ["Ga", 0.5, 0.5, 0.2199], ["Ga", 0.6667, 0.8333, 0.2199], ["Ga", 0.5, 0.0, 0.2199], ["Ga", 0.6667, 0.3333, 0.2199], ["Ga", 0.8333, 0.6667, 0.2199], ["Ga", 0.8333, 0.1667, 0.2199], ["N", 0.1667, 0.6667, 0.2335], ["N", 0.3333, 1.0, 0.2335], ["N", 0.1667, 0.1667, 0.2335], ["N", 0.3333, 0.5, 0.2335], ["N", 0.5, 0.8333, 0.2335], ["N", 0.5, 0.3333, 0.2335], ["N", 0.6667, 0.6667, 0.2335], ["N", 0.8333, 1.0, 0.2335], ["N", 0.6667, 0.1667, 0.2335], ["N", 0.8333, 0.5, 0.2335], ["N", 0.0, 0.8333, 0.2335], ["N", 1.0, 0.3333, 0.2335], ["H", 0.3333, 1.0, 0.2551], ["H", 0.1667, 0.1667, 0.2551], ["H", 0.3333, 0.5, 0.2551], ["H", 0.5, 0.8333, 0.2551], ["H", 0.6667, 0.6667, 0.2551], ["H", 0.6667, 0.1667, 0.2551], ["H", 0.8333, 0.5, 0.2551], ["H", 0.0, 0.8333, 0.2551], ["H", 1.0, 0.3333, 0.2551], ["O", 0.5142, 0.2946, 0.6743], ["O", 0.8088, 0.2973, 0.7487], ["O", 0.2879, 0.543, 0.8517], ["Sc", 0.9089, 0.4408, 0.7153], ["O", 0.2536, 0.3603, 0.7003], ["Zr", 0.9839, 0.5682, 0.8241], ["O", 0.2291, 0.565, 0.9039], ["O", 0.5364, 0.4996, 0.9587], ["Sc", 0.3384, 0.0078, 0.9321], ["O", 0.7751, 0.5047, 0.8618], ["O", 0.6845, 0.3393, 0.9627], ["O", 0.9432, 0.3098, 0.901], ["Sc", 0.1273, 0.2317, 0.8123], ["O", 0.7254, 0.3459, 0.9116], ["Sc", 0.1396, 0.9578, 0.6558], ["O", 0.0023, 0.7367, 0.8418], ["Sc", 0.5011, 0.4495, 0.7847], ["O", 0.3326, 0.6892, 0.9623], ["Zr", 0.2729, 0.1608, 0.8757], ["O", 0.9712, 0.8829, 0.6861], ["Zr", 0.105, 0.1555, 0.708], ["O", 0.152, 0.6489, 0.7986], ["O", 0.4204, 0.3417, 0.8611], ["O", 0.7041, 0.9125, 0.6801], ["O", 0.1622, 0.0136, 0.9133], ["O", 0.4859, 0.0109, 0.9607], ["O", 0.7089, 0.8527, 0.7893], ["Sc", 0.3554, 0.8751, 0.7095], ["O", 0.9594, 0.1468, 0.6809], ["O", 0.8502, 0.7886, 0.9066], ["O", 0.1319, 0.2125, 0.8544], ["O", 0.4346, 0.6987, 0.795], ["O", 0.5456, 0.0212, 0.6928], ["O", 0.67, 0.6449, 0.6855], ["Zr", 0.9866, 0.3105, 0.6548], ["Sc", 0.8806, 0.9688, 0.758], ["Sc", 0.921, 0.6947, 0.8792], ["O", 0.146, 0.8073, 0.631], ["O", 0.4867, 0.8626, 0.8456], ["O", 0.2269, 0.115, 0.6842], ["Sc", 0.3358, 0.2893, 0.6585], ["O", 0.0222, 0.0098, 0.961], ["Zr", 0.7142, 0.5926, 0.7259], ["O", 0.2159, 0.2901, 0.905], ["O", 0.036, 0.699, 0.9114], ["O", 0.0295, 0.5009, 0.6328], ["Sc", 0.4092, 0.714, 0.881], ["Zr", 0.1778, 0.6736, 0.6559], ["O", 0.8352, 0.6991, 0.9607], ["Sc", 0.0486, 0.8383, 0.7222], ["Zr", 0.6649, 0.487, 0.6591], ["Zr", 0.5895, 0.5136, 0.8595], ["O", 0.9356, 0.1516, 0.7335], ["O", 0.6926, 0.3491, 0.6331], ["Sc", 0.253, 0.5352, 0.81], ["Sc", 0.8558, 0.3286, 0.9413], ["O", 0.3015, 0.3891, 0.7949], ["O", 0.6868, 0.9417, 0.7386], ["Sc", 0.1691, 0.6561, 0.9339], ["Zr", 0.8074, 0.8271, 0.6591], ["O", 0.0589, 0.3691, 0.8063], ["Sc", 0.6072, 0.1832, 0.661], ["Zr", 0.5429, 0.7684, 0.7572], ["O", 0.4272, 0.1877, 0.9082], ["Zr", 0.6635, 0.2911, 0.7804], ["Zr", 0.998, 0.836, 0.9367], ["Zr", 0.8046, 0.3374, 0.8751], ["O", 0.363, 0.8503, 0.914], ["O", 0.5414, 0.5978, 0.7464], ["O", 0.8035, 0.6601, 0.6346], ["O", 0.5809, 0.6921, 0.8634], ["O", 0.1067, 0.4675, 0.743], ["O", 0.65, 0.8138, 0.6311], ["O", 0.1609, 0.3204, 0.6362], ["O", 0.2292, 0.8669, 0.7412], ["O", 0.8229, 0.1667, 0.9614], ["O", 0.5742, 0.0889, 0.7959], ["Sc", 0.6652, 0.6803, 0.9326], ["O", 0.6088, 0.5145, 0.9051], ["O", 0.0133, 0.5065, 0.9596], ["O", 0.5971, 0.5837, 0.8173], ["O", 0.9743, 0.1182, 0.7868], ["O", 0.8302, 0.184, 0.6316], ["O", 0.3549, 0.7194, 0.7385], ["O", 0.6595, 0.1724, 0.8561], ["O", 0.6354, 0.4281, 0.7545], ["O", 0.9795, 0.6288, 0.7359], ["O", 0.8454, 0.7766, 0.7412], ["O", 0.082, 0.4963, 0.686], ["Zr", 0.5606, 0.3546, 0.9327], ["O", 0.3463, 0.1855, 0.9602], ["Sc", 0.158, 0.6749, 0.7565], ["Zr", 0.7636, 0.0787, 0.7044], ["O", 0.5391, 0.7467, 0.9135], ["O", 0.5153, 0.2997, 0.8026], ["O", 0.0761, 0.0208, 0.7395], ["O", 0.1851, 0.8268, 0.685], ["O", 0.8199, 0.4268, 0.8036], ["Zr", 0.4938, 0.0455, 0.8343], ["Sc", 0.2529, 0.5328, 0.7102], ["Sc", 0.9724, 0.2915, 0.7662], ["O", 0.6544, 0.8183, 0.9628], ["O", 0.2935, 0.1324, 0.632], ["O", 0.3408, 0.7043, 0.6315], ["O", 0.1641, 0.3294, 0.9635], ["O", 0.1719, 0.8402, 0.9588], ["O", 0.9761, 0.9575, 0.6331], ["Sc", 0.5221, 0.8509, 0.6554], ["O", 0.5177, 0.0102, 0.6346], ["O", 0.8018, 0.2634, 0.6852], ["Zr", 0.5897, 0.7664, 0.823], ["O", 0.3525, 0.7179, 0.6841], ["Zr", 0.5017, 0.8448, 0.9448], ["Zr", 0.1363, 0.3921, 0.8798], ["Zr", 0.1783, 0.1913, 0.9419], ["O", 0.4915, 0.4633, 0.6357], ["O", 0.0022, 0.4629, 0.857], ["O", 0.7791, 0.4951, 0.6968], ["O", 0.3272, 0.0516, 0.8503]]}, "structure_after_r2scan": {"lattice_angstrom": [[9.567, 5.524, 0.0], [-9.567, 5.524, 0.0], [0.0, 0.0, 47.236]], "sites_fractional": [["Ga", 0.0002, 0.4994, 0.5936], ["Ga", 0.1616, 0.8288, 0.5924], ["Ga", 0.9938, 0.9958, 0.5945], ["Ga", 0.1635, 0.3307, 0.5961], ["Ga", 0.3323, 0.6697, 0.5936], ["Ga", 0.3265, 0.16, 0.5941], ["Ga", 0.4954, 0.4953, 0.5958], ["Ga", 0.6606, 0.8288, 0.5926], ["Ga", 0.4993, 0.0009, 0.595], ["Ga", 0.6671, 0.3331, 0.5942], ["Ga", 0.8289, 0.6659, 0.5949], ["Ga", 0.8293, 0.1649, 0.5925], ["N", 0.1647, 0.6645, 0.5795], ["N", 0.331, 0.9963, 0.5807], ["N", 0.1609, 0.1643, 0.581], ["N", 0.3306, 0.499, 0.5822], ["N", 0.4978, 0.8352, 0.5799], ["N", 0.4961, 0.3289, 0.5813], ["N", 0.6606, 0.6608, 0.5805], ["N", 0.829, 0.9971, 0.5804], ["N", 0.6632, 0.1664, 0.5801], ["N", 0.8336, 0.5014, 0.5811], ["N", 0.9948, 0.8303, 0.5802], ["N", 0.0, 0.3325, 0.5804], ["Ga", 0.1665, 0.6663, 0.5387], ["Ga", 0.3337, 0.9998, 0.5393], ["Ga", 0.1656, 0.1666, 0.5396], ["Ga", 0.333, 0.4996, 0.54], ["Ga", 0.4997, 0.8341, 0.5389], ["Ga", 0.4995, 0.3329, 0.5397], ["Ga", 0.6657, 0.6653, 0.5393], ["Ga", 0.8332, 0.9997, 0.5391], ["Ga", 0.6658, 0.1666, 0.539], ["Ga", 0.8336, 0.5006, 0.5394], ["Ga", 0.9988, 0.8328, 0.5391], ["Ga", 0.0009, 0.3336, 0.5392], ["N", 0.0, 0.5, 0.5255], ["N", 0.1667, 0.8333, 0.5255], ["N", 0.0, 0.0, 0.5255], ["N", 0.1667, 0.3333, 0.5255], ["N", 0.3333, 0.6667, 0.5255], ["N", 0.3333, 0.1667, 0.5255], ["N", 0.5, 0.5, 0.5255], ["N", 0.6667, 0.8333, 0.5255], ["N", 0.5, 0.0, 0.5255], ["N", 0.6667, 0.3333, 0.5255], ["N", 0.8333, 0.6667, 0.5255], ["N", 0.8333, 0.1667, 0.5255], ["Ga", 0.0, 0.5, 0.484], ["Ga", 0.1667, 0.8333, 0.484], ["Ga", 0.0, 0.0, 0.484], ["Ga", 0.1667, 0.3333, 0.484], ["Ga", 0.3333, 0.6667, 0.484], ["Ga", 0.3333, 0.1667, 0.484], ["Ga", 0.5, 0.5, 0.484], ["Ga", 0.6667, 0.8333, 0.484], ["Ga", 0.5, 0.0, 0.484], ["Ga", 0.6667, 0.3333, 0.484], ["Ga", 0.8333, 0.6667, 0.484], ["Ga", 0.8333, 0.1667, 0.484], ["N", 0.1667, 0.6667, 0.4705], ["N", 0.3333, 1.0, 0.4705], ["N", 0.1667, 0.1667, 0.4705], ["N", 0.3333, 0.5, 0.4705], ["N", 0.5, 0.8333, 0.4705], ["N", 0.5, 0.3333, 0.4705], ["N", 0.6667, 0.6667, 0.4705], ["N", 0.8333, 1.0, 0.4705], ["N", 0.6667, 0.1667, 0.4705], ["N", 0.8333, 0.5, 0.4705], ["N", 0.0, 0.8333, 0.4705], ["N", 1.0, 0.3333, 0.4705], ["Ga", 0.1667, 0.6667, 0.429], ["Ga", 0.3333, 1.0, 0.429], ["Ga", 0.1667, 0.1667, 0.429], ["Ga", 0.3333, 0.5, 0.429], ["Ga", 0.5, 0.8333, 0.429], ["Ga", 0.5, 0.3333, 0.429], ["Ga", 0.6667, 0.6667, 0.429], ["Ga", 0.8333, 1.0, 0.429], ["Ga", 0.6667, 0.1667, 0.429], ["Ga", 0.8333, 0.5, 0.429], ["Ga", 0.0, 0.8333, 0.429], ["Ga", 1.0, 0.3333, 0.429], ["N", 0.0, 0.5, 0.4155], ["N", 0.1667, 0.8333, 0.4155], ["N", 0.0, 0.0, 0.4155], ["N", 0.1667, 0.3333, 0.4155], ["N", 0.3333, 0.6667, 0.4155], ["N", 0.3333, 0.1667, 0.4155], ["N", 0.5, 0.5, 0.4155], ["N", 0.6667, 0.8333, 0.4155], ["N", 0.5, 0.0, 0.4155], ["N", 0.6667, 0.3333, 0.4155], ["N", 0.8333, 0.6667, 0.4155], ["N", 0.8333, 0.1667, 0.4155], ["Ga", 0.0, 0.5, 0.3741], ["Ga", 0.1667, 0.8333, 0.3741], ["Ga", 0.0, 0.0, 0.3741], ["Ga", 0.1667, 0.3333, 0.3741], ["Ga", 0.3333, 0.6667, 0.3741], ["Ga", 0.3333, 0.1667, 0.3741], ["Ga", 0.5, 0.5, 0.3741], ["Ga", 0.6667, 0.8333, 0.3741], ["Ga", 0.5, 0.0, 0.3741], ["Ga", 0.6667, 0.3333, 0.3741], ["Ga", 0.8333, 0.6667, 0.3741], ["Ga", 0.8333, 0.1667, 0.3741], ["N", 0.1667, 0.6667, 0.3605], ["N", 0.3333, 1.0, 0.3605], ["N", 0.1667, 0.1667, 0.3605], ["N", 0.3333, 0.5, 0.3605], ["N", 0.5, 0.8333, 0.3605], ["N", 0.5, 0.3333, 0.3605], ["N", 0.6667, 0.6667, 0.3605], ["N", 0.8333, 1.0, 0.3605], ["N", 0.6667, 0.1667, 0.3605], ["N", 0.8333, 0.5, 0.3605], ["N", 0.0, 0.8333, 0.3605], ["N", 1.0, 0.3333, 0.3605], ["H", 0.3333, 1.0, 0.3389], ["H", 0.1667, 0.1667, 0.3389], ["H", 0.3333, 0.5, 0.3389], ["H", 0.5, 0.8333, 0.3389], ["H", 0.6667, 0.6667, 0.3389], ["H", 0.6667, 0.1667, 0.3389], ["H", 0.8333, 0.5, 0.3389], ["H", 0.0, 0.8333, 0.3389], ["H", 1.0, 0.3333, 0.3389], ["Ga", 0.0044, 0.5023, 0.9986], ["Ga", 0.1703, 0.835, 0.9988], ["Ga", 0.0029, 0.0018, 0.0004], ["Ga", 0.168, 0.3373, 0.0014], ["Ga", 0.3346, 0.6673, 0.0008], ["Ga", 0.3383, 0.1702, 0.001], ["Ga", 0.5067, 0.5005, 0.997], ["Ga", 0.6701, 0.8331, 0.001], ["Ga", 0.504, 0.0066, 0.0001], ["Ga", 0.6729, 0.3357, 0.0009], ["Ga", 0.8355, 0.6702, 0.9993], ["Ga", 0.8351, 0.1656, 0.9998], ["N", 0.1685, 0.6688, 0.0132], ["N", 0.3347, 0.0012, 0.0132], ["N", 0.17, 0.1687, 0.0139], ["N", 0.341, 0.5032, 0.0126], ["N", 0.5025, 0.8371, 0.0132], ["N", 0.5048, 0.3361, 0.0133], ["N", 0.6679, 0.6653, 0.0135], ["N", 0.8365, 0.9998, 0.0136], ["N", 0.6693, 0.1679, 0.0142], ["N", 0.8394, 0.5055, 0.0129], ["N", 0.0047, 0.8354, 0.0131], ["N", 0.0008, 0.3358, 0.0139], ["Ga", 0.1662, 0.6668, 0.0547], ["Ga", 0.3332, 0.9998, 0.0548], ["Ga", 0.1669, 0.1667, 0.0551], ["Ga", 0.3354, 0.5006, 0.0545], ["Ga", 0.5004, 0.8342, 0.0548], ["Ga", 0.5009, 0.3345, 0.0547], ["Ga", 0.6665, 0.6657, 0.0547], ["Ga", 0.8339, 0.0002, 0.0549], ["Ga", 0.667, 0.1667, 0.0551], ["Ga", 0.8348, 0.5013, 0.0545], ["Ga", 0.0006, 0.8334, 0.0546], ["Ga", 0.9997, 0.3339, 0.0549], ["N", 0.0, 0.5, 0.0685], ["N", 0.1667, 0.8333, 0.0685], ["N", 0.0, 0.0, 0.0685], ["N", 0.1667, 0.3333, 0.0685], ["N", 0.3333, 0.6667, 0.0685], ["N", 0.3333, 0.1667, 0.0685], ["N", 0.5, 0.5, 0.0685], ["N", 0.6667, 0.8333, 0.0685], ["N", 0.5, 0.0, 0.0685], ["N", 0.6667, 0.3333, 0.0685], ["N", 0.8333, 0.6667, 0.0685], ["N", 0.8333, 0.1667, 0.0685], ["Ga", 0.0, 0.5, 0.11], ["Ga", 0.1667, 0.8333, 0.11], ["Ga", 0.0, 0.0, 0.11], ["Ga", 0.1667, 0.3333, 0.11], ["Ga", 0.3333, 0.6667, 0.11], ["Ga", 0.3333, 0.1667, 0.11], ["Ga", 0.5, 0.5, 0.11], ["Ga", 0.6667, 0.8333, 0.11], ["Ga", 0.5, 0.0, 0.11], ["Ga", 0.6667, 0.3333, 0.11], ["Ga", 0.8333, 0.6667, 0.11], ["Ga", 0.8333, 0.1667, 0.11], ["N", 0.1667, 0.6667, 0.1235], ["N", 0.3333, 1.0, 0.1235], ["N", 0.1667, 0.1667, 0.1235], ["N", 0.3333, 0.5, 0.1235], ["N", 0.5, 0.8333, 0.1235], ["N", 0.5, 0.3333, 0.1235], ["N", 0.6667, 0.6667, 0.1235], ["N", 0.8333, 1.0, 0.1235], ["N", 0.6667, 0.1667, 0.1235], ["N", 0.8333, 0.5, 0.1235], ["N", 0.0, 0.8333, 0.1235], ["N", 1.0, 0.3333, 0.1235], ["Ga", 0.1667, 0.6667, 0.1649], ["Ga", 0.3333, 1.0, 0.1649], ["Ga", 0.1667, 0.1667, 0.1649], ["Ga", 0.3333, 0.5, 0.1649], ["Ga", 0.5, 0.8333, 0.1649], ["Ga", 0.5, 0.3333, 0.1649], ["Ga", 0.6667, 0.6667, 0.1649], ["Ga", 0.8333, 1.0, 0.1649], ["Ga", 0.6667, 0.1667, 0.1649], ["Ga", 0.8333, 0.5, 0.1649], ["Ga", 0.0, 0.8333, 0.1649], ["Ga", 1.0, 0.3333, 0.1649], ["N", 0.0, 0.5, 0.1785], ["N", 0.1667, 0.8333, 0.1785], ["N", 0.0, 0.0, 0.1785], ["N", 0.1667, 0.3333, 0.1785], ["N", 0.3333, 0.6667, 0.1785], ["N", 0.3333, 0.1667, 0.1785], ["N", 0.5, 0.5, 0.1785], ["N", 0.6667, 0.8333, 0.1785], ["N", 0.5, 0.0, 0.1785], ["N", 0.6667, 0.3333, 0.1785], ["N", 0.8333, 0.6667, 0.1785], ["N", 0.8333, 0.1667, 0.1785], ["Ga", 0.0, 0.5, 0.2199], ["Ga", 0.1667, 0.8333, 0.2199], ["Ga", 0.0, 0.0, 0.2199], ["Ga", 0.1667, 0.3333, 0.2199], ["Ga", 0.3333, 0.6667, 0.2199], ["Ga", 0.3333, 0.1667, 0.2199], ["Ga", 0.5, 0.5, 0.2199], ["Ga", 0.6667, 0.8333, 0.2199], ["Ga", 0.5, 0.0, 0.2199], ["Ga", 0.6667, 0.3333, 0.2199], ["Ga", 0.8333, 0.6667, 0.2199], ["Ga", 0.8333, 0.1667, 0.2199], ["N", 0.1667, 0.6667, 0.2335], ["N", 0.3333, 1.0, 0.2335], ["N", 0.1667, 0.1667, 0.2335], ["N", 0.3333, 0.5, 0.2335], ["N", 0.5, 0.8333, 0.2335], ["N", 0.5, 0.3333, 0.2335], ["N", 0.6667, 0.6667, 0.2335], ["N", 0.8333, 1.0, 0.2335], ["N", 0.6667, 0.1667, 0.2335], ["N", 0.8333, 0.5, 0.2335], ["N", 0.0, 0.8333, 0.2335], ["N", 1.0, 0.3333, 0.2335], ["H", 0.3333, 1.0, 0.2551], ["H", 0.1667, 0.1667, 0.2551], ["H", 0.3333, 0.5, 0.2551], ["H", 0.5, 0.8333, 0.2551], ["H", 0.6667, 0.6667, 0.2551], ["H", 0.6667, 0.1667, 0.2551], ["H", 0.8333, 0.5, 0.2551], ["H", 0.0, 0.8333, 0.2551], ["H", 1.0, 0.3333, 0.2551], ["O", 0.5023, 0.2966, 0.6746], ["O", 0.7784, 0.279, 0.7454], ["O", 0.2808, 0.5242, 0.8505], ["Sc", 0.8957, 0.4389, 0.7149], ["O", 0.254, 0.3752, 0.7048], ["Zr", 0.9609, 0.5432, 0.8264], ["O", 0.2285, 0.5573, 0.9027], ["O", 0.5388, 0.4946, 0.9578], ["Sc", 0.3419, 0.0064, 0.9331], ["O", 0.7494, 0.4448, 0.8566], ["O", 0.6929, 0.3379, 0.9623], ["O", 0.9431, 0.2875, 0.9013], ["Sc", 0.1226, 0.2315, 0.812], ["O", 0.7235, 0.318, 0.9109], ["Sc", 0.1312, 0.9577, 0.6565], ["O", 0.9437, 0.6905, 0.8451], ["Sc", 0.4906, 0.455, 0.7787], ["O", 0.3299, 0.6827, 0.9615], ["Zr", 0.2756, 0.1589, 0.8766], ["O", 0.9598, 0.8644, 0.6848], ["Zr", 0.1026, 0.1753, 0.7109], ["O", 0.1339, 0.6439, 0.801], ["O", 0.4215, 0.341, 0.862], ["O", 0.7045, 0.9237, 0.68], ["O", 0.1671, 0.012, 0.9133], ["O", 0.4906, 0.0039, 0.9602], ["O", 0.7056, 0.8635, 0.7882], ["Sc", 0.3472, 0.8761, 0.711], ["O", 0.9584, 0.1588, 0.6828], ["O", 0.8509, 0.7955, 0.907], ["O", 0.1329, 0.2049, 0.8538], ["O", 0.4337, 0.6995, 0.7953], ["O", 0.5355, 0.023, 0.6931], ["O", 0.662, 0.6467, 0.6852], ["Zr", 0.9804, 0.3132, 0.6549], ["Sc", 0.8713, 0.9758, 0.7583], ["Sc", 0.8603, 0.6442, 0.8847], ["O", 0.1407, 0.8084, 0.6313], ["O", 0.4797, 0.8362, 0.846], ["O", 0.2037, 0.1215, 0.6839], ["Sc", 0.3241, 0.2888, 0.6578], ["O", 0.0253, 0.0087, 0.9608], ["Zr", 0.7118, 0.5967, 0.7248], ["O", 0.2182, 0.2828, 0.9049], ["O", 0.0149, 0.6804, 0.9116], ["O", 0.0283, 0.5035, 0.6328], ["Sc", 0.4134, 0.6823, 0.8785], ["Zr", 0.1738, 0.6775, 0.6565], ["O", 0.8406, 0.7043, 0.9608], ["Sc", 0.038, 0.8434, 0.7225], ["Zr", 0.6548, 0.4879, 0.6586], ["Zr", 0.5862, 0.4704, 0.8427], ["O", 0.9262, 0.1595, 0.735], ["O", 0.6822, 0.347, 0.6333], ["Sc", 0.2491, 0.5376, 0.8098], ["Sc", 0.8618, 0.3209, 0.9411], ["O", 0.2977, 0.3872, 0.7935], ["O", 0.672, 0.9456, 0.7384], ["Sc", 0.1664, 0.6529, 0.9323], ["Zr", 0.7998, 0.8287, 0.6591], ["O", 0.0604, 0.3705, 0.8072], ["Sc", 0.5928, 0.1836, 0.662], ["Zr", 0.5354, 0.7706, 0.7573], ["O", 0.4304, 0.189, 0.9089], ["Zr", 0.6509, 0.2847, 0.7783], ["Zr", 0.0019, 0.8371, 0.9352], ["Zr", 0.7964, 0.2994, 0.8749], ["O", 0.3543, 0.8445, 0.9145], ["O", 0.5353, 0.6012, 0.7446], ["O", 0.7944, 0.659, 0.6341], ["O", 0.5821, 0.6515, 0.8579], ["O", 0.0819, 0.469, 0.7445], ["O", 0.6419, 0.8145, 0.6313], ["O", 0.1567, 0.3218, 0.6364], ["O", 0.2134, 0.8641, 0.7421], ["O", 0.8289, 0.1619, 0.9618], ["O", 0.5439, 0.088, 0.7958], ["Sc", 0.6716, 0.6798, 0.9332], ["O", 0.666, 0.5254, 0.907], ["O", 0.0157, 0.5027, 0.959], ["O", 0.6066, 0.5956, 0.8072], ["O", 0.9625, 0.124, 0.7876], ["O", 0.8339, 0.1847, 0.6308], ["O", 0.3396, 0.7177, 0.7408], ["O", 0.6577, 0.1314, 0.8551], ["O", 0.6169, 0.4165, 0.7521], ["O", 0.9564, 0.6287, 0.736], ["O", 0.8337, 0.7837, 0.7403], ["O", 0.0728, 0.5004, 0.6869], ["Zr", 0.5753, 0.3565, 0.9319], ["O", 0.3455, 0.1773, 0.9609], ["Sc", 0.1354, 0.6734, 0.7585], ["Zr", 0.7571, 0.0874, 0.7054], ["O", 0.5415, 0.7362, 0.9116], ["O", 0.5439, 0.3427, 0.8066], ["O", 0.0672, 0.026, 0.7397], ["O", 0.1858, 0.8353, 0.6853], ["O", 0.8329, 0.3935, 0.7974], ["Zr", 0.4827, 0.0197, 0.835], ["Sc", 0.2399, 0.5404, 0.7125], ["Sc", 0.9485, 0.2962, 0.7697], ["O", 0.6488, 0.8141, 0.9623], ["O", 0.29, 0.1314, 0.6324], ["O", 0.3366, 0.7072, 0.6321], ["O", 0.1697, 0.3296, 0.9631], ["O", 0.1722, 0.8369, 0.9583], ["O", 0.9697, 0.9584, 0.6331], ["Sc", 0.5179, 0.8552, 0.6565], ["O", 0.5162, 0.0133, 0.6347], ["O", 0.7926, 0.2662, 0.684], ["Zr", 0.5967, 0.7635, 0.8223], ["O", 0.3454, 0.7211, 0.6855], ["Zr", 0.4956, 0.8342, 0.9426], ["Zr", 0.133, 0.3778, 0.8802], ["Zr", 0.1826, 0.1887, 0.9426], ["O", 0.4824, 0.4622, 0.6351], ["O", 0.9917, 0.4391, 0.8574], ["O", 0.769, 0.4943, 0.6957], ["O", 0.3335, 0.0476, 0.8512]]}, "definitions": "The barrier for holes is the channel's valence edge less the insulator's, and that for electrons is the insulator's conduction edge less the channel's. By our own rule, the glass's valence edge passes over one filled level for every 20 anions, which in oxides usually puts it 0.2 to 0.7 eV under the highest, and with nitrogen can put it further. Its conduction edge passes over up to as many empty levels that are spread over fewer than ten atoms.", "run_times": ["r²SCAN and HSE06 on the channel's crystal (4 atoms): 11 s on 16 vCPUs (Intel Xeon).", "melt, quench and vibrations of the glass with PET-MAD, 6 runs (99 atoms): 992 to 1,340 s each on 4 vCPUs (Intel Xeon).", "r²SCAN relaxation of the glass in the DFT code, 6 runs (99 atoms): 78 to 622 s each on 16 vCPUs (AMD EPYC, Intel Xeon).", "levels of the glass in the DFT code, once with HSE06 and twice with dielectric-dependent PBE0, 6 runs (99 atoms): 232 to 508 s each on 16 vCPUs (AMD EPYC, Intel Xeon).", "melt and quench of the insulator on the channel with PET-MAD, 10 runs (287 atoms): 849 to 1,214 s each on 16 vCPUs (AMD EPYC, Intel Xeon).", "r²SCAN relaxation of the stack in the DFT code, 10 runs (377 atoms): 338 to 1,812 s each on 16 vCPUs (AMD EPYC, Intel Xeon)."]}